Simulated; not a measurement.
{"formula": "Tl2YScS4", "space_group": "P2/m", "property": "band gap", "method": {"name": "HSE06, without phonons or spin–orbit coupling, but for the values that name the coupling", "program": "dft", "known_error": "In our tests on 150 semiconductors to which it gave 1 to 4 eV, HSE06 missed the measured gap by 0.3 eV on average, and was up to about 1 eV too narrow in ionic ones."}, "notes": ["The change that spin–orbit coupling makes to the gap is from HSE06 made self-consistent with it.", "In our tests on 16 gaps under 4 eV, HSE06 with the coupling was 0.2 eV narrower than measured on average, and it can be 1 eV narrower in an ionic crystal.", "Coordinates of k are in the reciprocal axes of the conventional cell."], "structure": {"cell": {"a": 6.728, "b": 3.885, "c": 7.773, "beta": 106.73}, "sites": [["Tl", "1a", 0, 0, 0], ["Tl", "1e", 0.5, 0.5, 0], ["Y", "1f", 0, 0.5, 0.5], ["Sc", "1g", 0.5, 0, 0.5], ["S", "2m", 0.2446, 0, 0.6976], ["S", "2n", 0.2806, 0.5, 0.3074]], "relaxed_in": "r²SCAN+rVV10", "starting_structure": "a calculated one from the Alexandria database"}, "values": {"band_gap_eV": 1.47, "gap_type": "indirect", "valence_top_at": "zone-boundary point k = (0, 0, 0.5)", "conduction_bottom_at": "zone-boundary point k = (0.5, 0.5, −0.5)", "least_direct_gap_eV": 2.01, "least_direct_gap_at": "zone-boundary point k = (0, 0, 0.5)", "band_gap_with_spin_orbit_eV": 1.34, "least_direct_gap_with_spin_orbit_eV": 1.88}, "ground_state": {"method": "r²SCAN+rVV10", "program": "dft", "energy_above_hull_meV_per_atom": 13, "band_gap_eV": 1.17, "band_gap_with_spin_orbit_eV": 1.04, "magnetic_order": "none"}, "run_times": {"this_property": ["HSE06 single point with band energies, 2 runs (8 atoms): 11 s (30 k-points, bands at 1 k-point) and 18 s (72 k-points, bands at 2 k-points) on 16 vCPUs (Intel Xeon).", "HSE06+SOC single point with band energies (8 atoms, 30 k-points, bands at 1 k-point): 47 s on 16 vCPUs (Intel Xeon).", "Together these used 20 vCPU-minutes."]}}